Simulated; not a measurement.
{"formula": "KPuGeO5", "space_group": "C2/c", "property": "orbital make-up of the electronic states", "method": {"name": "r²SCAN+U (U = 1 eV on Pu), with Löwdin's projections of the states", "program": "dft", "known_error": "We haven't tested it with a U on an f shell, and without a U another choice of orbitals often changes a share by 10 to 60% of itself, and typically moves a centre by 0.1 eV, or by 0.3 for an early metal's d and 0.7 for a metal's p."}, "notes": ["The DFT code projects the states on free atoms' orbitals, made orthogonal by Löwdin's method, and our own script averages over energy, so counts and shares are approximate.", "A shell's centre is the mean energy of the middle 80% of its filled states, over all its element's atoms, and its marks are the means around their 10% and 90% points. Its count includes its share of the bonds, so a formally empty shell has one too.", "What a shell has below the lowest energy that is counted, as in the 2s bands of N, O and F, is left out, so its count can be short.", "Energies are from the valence-band top, and states are counted down to −12 eV, or −17 for K 3p and Ge 4s. A shell may have gaps between its marks, so its centre is a mean and needn't be a level. Weight in a distant band can pull a mark far out, and the centre too.", "The U lowers the filled states of the shell that it acts on and raises the empty ones, so these figures depend on its size.", "In reality the 5f states of Pu are much changed by spin–orbit coupling and by correlation, which are left out, so their figures are only a rough guide.", "The shares of the highest filled and the lowest empty state are means over any states that are degenerate with them. Those within 0.3 eV can differ, since a flatter band nearby can outweigh that state.", "The rest of the states lies in shells that aren't named, such as most elements' outer s, or in no orbital, as between the atoms. Most metals' empty p shells aren't projected on, so their neighbours' counts and shares take in part of that weight.", "The d shell of Pu is wide enough to take in part of the neighbours' states, so its weight in the filled states can be too high.", "The remaining notes are on the crystal's structure and ground state.", "r²SCAN+U can choose the wrong magnetic order, or give one to a crystal that really has none."], "caution": "The crystal's structure or ground state is in some doubt; see the notes after the results.", "values": {"filled_shells": {"K 3p": {"electrons_per_atom": 6.0, "centre_eV": -11.18, "lower_mark_eV": -11.2, "upper_mark_eV": -11.1}, "Pu 6d": {"electrons_per_atom": 1.5, "centre_eV": -3.3, "lower_mark_eV": -5.3, "upper_mark_eV": -1.8}, "Pu 5f": {"electrons_per_atom": 4.6, "centre_eV": -1.86, "lower_mark_eV": -3.4, "upper_mark_eV": -0.5}, "Ge 4s": {"electrons_per_atom": 0.6, "centre_eV": -7.03, "lower_mark_eV": -12.6, "upper_mark_eV": -6.1}, "Ge 4p": {"electrons_per_atom": 0.9, "centre_eV": -3.96, "lower_mark_eV": -4.6, "upper_mark_eV": -2.3}, "O 2p": {"electrons_per_atom": 4.8, "centre_eV": -2.32, "lower_mark_eV": -4.7, "upper_mark_eV": -0.9}}, "shares_within_0.3_eV_of_the_valence_band_top_percent": {"O 2p": 56, "Pu 5f": 40, "Pu 6d": 1, "Ge 4p": 1, "the rest": 3}, "shares_within_0.3_eV_of_the_conduction_band_bottom_percent": {"Pu 5f": 86, "O 2p": 9, "the rest": 4}, "shares_of_the_highest_filled_state_percent": {"O 2p": 58, "Pu 5f": 38, "Ge 4p": 1, "the rest": 3}, "shares_of_the_lowest_empty_state_percent": {"Pu 5f": 82, "O 2p": 11, "Ge 4s": 1, "the rest": 6}, "other_spins_edge_below_the_valence_band_top_eV": 0.67, "other_spins_edge_above_the_conduction_band_bottom_eV": 0.82, "top_and_bottom_have_opposite_spins": false}, "structure": {"cell": {"a": 7.277, "b": 9.614, "c": 7.844, "beta": 115.14}, "sites": [["K", "4e", 0, 0.3355, 0.25], ["Pu", "4a", 0, 0, 0], ["Ge", "4e", 0, 0.6879, 0.25], ["O", "4e", 0, 0.0674, 0.25], ["O", "8f", 0.0932, 0.2069, 0.6197], ["O", "8f", 0.191, 0.424, 0.9028]], "relaxed_in": "r²SCAN+U (U = 1 eV on Pu)", "starting_structure": "a calculated one from the Alexandria database"}, "ground_state": {"method": "r²SCAN+U", "program": "dft", "energy_above_hull_meV_per_atom": 67, "magnetic_order": "ferromagnetic"}, "notes_on_the_results": {"notes": ["The highest energy at which K 3p holds most of the states is −11.10 eV, and the next band begins 3.70 eV above that.", "The remaining notes are on the crystal's structure and ground state.", "The ground state's moments on plutonium are the spins alone, without the orbital moments that spin–orbit coupling brings. The real moments on plutonium, and their order, may be quite different, or they may vanish.", "The electrons with a U may settle in several states, and this is the lowest that a search found in this cell."]}, "run_times": {"this_property": ["r²SCAN+U single point with density of states (16 atoms, 100 k-points, 800-point k-mesh for the density of states, spin-polarised): 2.4 min on 16 vCPUs (Intel Xeon)."]}}